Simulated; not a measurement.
{"formula": "NiRuAs", "space_group": "F-43m", "property": "Mössbauer parameters", "of": {"nucleus": "99Ru"}, "method": {"name": "r²SCAN", "program": "dft", "known_error": "In our tests its isomer shifts missed 11 measured ones by 0.06 mm/s on average, of a range of 1.9."}, "notes": ["The parameters are for atoms at rest. Velocities are for the γ ray of 89.4 keV.", "The isomer shift is against Ru metal, from the density at the nucleus by a straight line that is fitted to the measured shifts of 11 sites. Four of those are complex ions, which we calculated in salts of our own choice."], "values": {"sites": {"Ru": {"isomer_shift_mm_per_s": -0.57, "quadrupole_coupling_mm_per_s": 0}}}, "structure": {"cell": {"a": 5.552}, "sites": [["Ni", "4a", 0, 0, 0], ["Ru", "4b", 0.5, 0.5, 0.5], ["As", "4c", 0.25, 0.25, 0.25]], "relaxed_in": "r²SCAN", "starting_structure": "a calculated one from the Open Quantum Materials Database"}, "ground_state": {"method": "r²SCAN", "program": "dft", "energy_above_hull_meV_per_atom": 59, "magnetic_order": "none"}, "notes_on_the_results": {"notes": ["By Löwdin's projections, Ru's d orbitals hold 7.59 electrons. These counts move charge from anions to cations, so they compare only between sites with like neighbours, and to about 0.03 electron."]}, "run_times": {"this_property": ["r²SCAN single point with electric field gradients, 2 runs (3 atoms): 23 s (21×21×21 k-mesh) and 25 s (29×29×29 k-mesh) on 4 vCPUs (Intel Xeon).", "r²SCAN single point (3 atoms, 17×17×17 k-mesh): 10 s on 4 vCPUs (Intel Xeon).", "Together these used 3.9 vCPU-minutes."]}}